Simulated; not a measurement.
{"formula": "RuH2Cl6", "space_group": "C2/c", "property": "effective masses", "method": {"name": "r²SCAN+rVV10 without spin–orbit coupling or phonons, as the bare bands' conductivity masses, averaged over each edge's carriers at 300 K", "program": "The DFT code and BoltzTraP2 26.3.1"}, "notes": ["A carrier's mass is the harmonic mean over directions.", "The distance to the next band is the least at one k-point, among the states within 0.1 eV of the edge.", "The masses are averaged over magnetic domains.", "A density-of-states mass is that of one band with both spins which would hold as many carriers.", "The moments are held in their order, which a real crystal may have lost at 300 K. Another order, even of nearly the same energy, can halve or double a heavy mass.", "Coordinates of k are in the reciprocal axes of the conventional cell.", "The remaining notes are on the crystal's structure and ground state.", "Without a U, the gap in r²SCAN+rVV10 of a compound with moments on an open d shell can be several times too narrow.", "r²SCAN+rVV10 can choose the wrong magnetic order, or give one to a crystal that really has none."], "caution": "Some of these results are doubtful; see the notes after them.", "values": {"electron_mass_mₑ": 8.9, "electron_masses_by_direction_mₑ": {"at 2° from c": 3.6, "along b": 32, "at 2° from the normal to the bc plane": 41}, "electron_density_of_states_mass_mₑ": 6.8, "effective_density_of_conduction_states_at_300_K_per_cm3": 4.5e+20, "conduction_bottom_at": "near k = (0.14, 0.22, 0.13)", "distance_to_the_next_conduction_band_of_its_spin_eV": 0.0, "distance_to_the_conduction_bottom_of_the_other_spin_eV": 1.39, "hole_mass_mₑ": 4.8, "hole_masses_by_direction_mₑ": {"at 5° from the normal to the ab plane": 2.1, "along b": 13, "at 5° from a": 14}, "hole_density_of_states_mass_mₑ": 5.0, "effective_density_of_valence_states_at_300_K_per_cm3": 2.8e+20, "valence_top_at": "near k = (0.91, 0.03, −0.16)", "distance_to_the_next_valence_band_of_its_spin_eV": 0.01, "distance_to_the_valence_top_of_the_other_spin_eV": 0.39}, "structure": {"cell": {"a": 12.246, "b": 10.757, "c": 5.931, "beta": 96.89}, "sites": [["Ru", "4e", 0, 0.0893, 0.25], ["H", "8f", 0.125, 0.4764, 0.7914], ["Cl", "8f", 0.1064, 0.077, 0.6086], ["Cl", "8f", 0.1163, 0.2287, 0.1303], ["Cl", "8f", 0.1293, 0.4084, 0.6114]], "relaxed_in": "r²SCAN+rVV10", "starting_structure": "a calculated one from the Alexandria database"}, "ground_state": {"method": "r²SCAN+rVV10", "program": "dft", "energy_above_hull_meV_per_atom": 32, "magnetic_order": "ferromagnetic", "kind_of_order_is_decided_in_this_method": false}, "notes_on_the_results": {"notes": ["HSE06 puts the conduction bottom at zone-boundary point k = (0.5, 0.5, 0), so the electrons' masses may differ from these.", "HSE06 puts the valence top at zone-boundary point k = (0.5, 0.5, 0), so the holes' masses may differ from these.", "The gap of these bands, 0.27 eV, is well under HSE06's, 1.48, so their edges may be other states than the real ones, or have other shapes.", "The remaining notes are on the crystal's structure and ground state.", "The magnetic order is undecided, since the lowest states are too close to rank with confidence.", "A distortion to a lower symmetry strains the crystal by up to 2.9% and shifts atoms by up to 0.08 Å, which is averaged out in the structure that is given.", "The ground state leaves out spin–orbit coupling, which is strong on Ru, and can change or remove the moments, and with them the order and any gap."], "on_the_method": {"known_error": "We have no test on magnets or on bands as narrow as its electrons' and holes', whose masses depend strongly on the functional, and whose real carriers often hop as small polarons."}}, "run_times": {"this_property": ["r²SCAN+rVV10 single point with band energies, 6 runs (18 atoms, 112 k-points, spin-polarised): from 27 s (bands at 2 k-points) to 81 s (bands at 320 k-points) on 16 vCPUs (Intel Xeon), summing to 5.5 min.", "BoltzTraP2, band interpolation and Boltzmann transport (18 atoms, 7 bands, 593 irreducible k-points): 5 s on 4 vCPUs (AMD EPYC).", "Together these used 88 vCPU-minutes."]}}